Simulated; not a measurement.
{"material": "amorphous Sc₀.₇Ca₀.₃O₁.₁₆N₀.₁₃ on GaN", "family": "amorphous insulators on GaN and silicon carbide", "design": {"channel": "GaN", "host": "Sc", "guest": "Ca", "share": 0.3, "nitrogen": 0.1}, "what": "one periodic stack of amorphous Sc₀.₇Ca₀.₃O₁.₁₆N₀.₁₃ and GaN(0001), with two interfaces", "formula": "Ca15Ga120Sc35H18N127O66", "method": "Quenched from the melt with the learned potential PET-MAD, and partly relaxed in r²SCAN with the channel's inner planes held. The barriers use this stack's line-up, HSE06 edges for the channel, and dielectric-dependent PBE0 edges for the vibrating glass. The channel is two mirrored halves, whose backs are capped with hydrogen and face each other across a gap.", "check_against_measurements": {"summary": "Barriers for holes were compared with 18 photoemission values from three groups, mostly of simple oxides on GaN. A change of insulator within one group's values was 0.63 eV off, against 1.03 eV for predicting no change, but among the metal oxides alone it was hardly better than predicting no change. Barriers for electrons failed the same check (1.6 eV off, no better than no change), and oxynitrides, the interface's own dipole and the other properties are unchecked.", "properties": {"barrier for holes": {"bar": "missed, with an error in a change of 0.63 eV, where 0.5 was allowed and predicting no change gives 1.03", "least_change_taken_as_resolved": "0.65 eV"}}, "failed": {"barrier for electrons": "an error in a change of 1.63 eV, against a bar of 0.50 and 1.60 for predicting no change"}}, "known_limit": "Against 12 measured cases on GaN and SiC, ten of this method's conduction edges were within about 0.8 eV, as often high as low. MgO's was about 3 eV too low, and that of an oxide of Al and Ti 1.5 eV too high. So a change in the barrier for electrons between insulators was no better than predicting none.", "caveats": ["By our own rule, a cell is partly crystallised if its cations' strongest Bragg peak is over half a perfect crystal's. Glassy ones have 0.15 to 0.4 of it, and some lie between.", "The hybrid's gaps of these glasses can miss those of real films by about 2 eV either way. Silica's is 9.9 eV against a measured 8.9 (Afanas'ev and Stesmans, 2000), and MgO's barriers on GaN are 2.3 eV for holes and 0.1 for electrons, against a measured 1.2 and 2.8 (Supardan and colleagues, 2019)."], "quench_ps": 13.8, "partly_crystallised": false, "strongest_bragg_peak_of_the_cations": 0.362, "barriers_ev": {"electrons": 1.495, "holes": -0.035}, "r2scan_gap_at_one_k_point_ev": 1.322, "largest_force_left_ev_angstrom": 0.091, "structure_from_learned_potential": {"lattice_angstrom": [[9.567, 5.524, 0.0], [-9.567, 5.524, 0.0], [0.0, 0.0, 47.68]], "sites_fractional": [["Ga", 0.0024, 0.4972, 0.5887], ["Ga", 0.1673, 0.8301, 0.5876], ["Ga", 0.9992, 0.9994, 0.5867], ["Ga", 0.1702, 0.3305, 0.5902], ["Ga", 0.3341, 0.6655, 0.587], ["Ga", 0.3335, 0.1641, 0.5878], ["Ga", 0.5017, 0.5001, 0.589], ["Ga", 0.6693, 0.8324, 0.5885], ["Ga", 0.5024, 0.0004, 0.5889], ["Ga", 0.6701, 0.3325, 0.5887], ["Ga", 0.8349, 0.6647, 0.589], ["Ga", 0.836, 0.1655, 0.589], ["N", 0.1667, 0.6638, 0.5747], ["N", 0.3353, 0.9972, 0.5749], ["N", 0.1678, 0.165, 0.5744], ["N", 0.3362, 0.4996, 0.5749], ["N", 0.5025, 0.8331, 0.5753], ["N", 0.5025, 0.3331, 0.576], ["N", 0.6684, 0.6658, 0.5753], ["N", 0.8324, 0.9991, 0.5747], ["N", 0.6696, 0.1665, 0.5753], ["N", 0.836, 0.4985, 0.5753], ["N", 0.0001, 0.831, 0.5749], ["N", 0.0018, 0.3311, 0.5755], ["Ga", 0.1663, 0.666, 0.5337], ["Ga", 0.3338, 0.9996, 0.534], ["Ga", 0.167, 0.1671, 0.5339], ["Ga", 0.3335, 0.4994, 0.5341], ["Ga", 0.5006, 0.8336, 0.5341], ["Ga", 0.5005, 0.3336, 0.5344], ["Ga", 0.6668, 0.6665, 0.5342], ["Ga", 0.8329, 0.0001, 0.5338], ["Ga", 0.6673, 0.1667, 0.5342], ["Ga", 0.8338, 0.4998, 0.5342], ["Ga", 0.9998, 0.8327, 0.5339], ["Ga", 0.0005, 0.333, 0.5345], ["N", 0.0, 0.5, 0.5206], ["N", 0.1667, 0.8333, 0.5206], ["N", 0.0, 0.0, 0.5206], ["N", 0.1667, 0.3333, 0.5206], ["N", 0.3333, 0.6667, 0.5206], ["N", 0.3333, 0.1667, 0.5206], ["N", 0.5, 0.5, 0.5206], ["N", 0.6667, 0.8333, 0.5206], ["N", 0.5, 0.0, 0.5206], ["N", 0.6667, 0.3333, 0.5206], ["N", 0.8333, 0.6667, 0.5206], ["N", 0.8333, 0.1667, 0.5206], ["Ga", 0.0, 0.5, 0.4795], ["Ga", 0.1667, 0.8333, 0.4795], ["Ga", 0.0, 0.0, 0.4795], ["Ga", 0.1667, 0.3333, 0.4795], ["Ga", 0.3333, 0.6667, 0.4795], ["Ga", 0.3333, 0.1667, 0.4795], ["Ga", 0.5, 0.5, 0.4795], ["Ga", 0.6667, 0.8333, 0.4795], ["Ga", 0.5, 0.0, 0.4795], ["Ga", 0.6667, 0.3333, 0.4795], ["Ga", 0.8333, 0.6667, 0.4795], ["Ga", 0.8333, 0.1667, 0.4795], ["N", 0.1667, 0.6667, 0.4661], ["N", 0.3333, 1.0, 0.4661], ["N", 0.1667, 0.1667, 0.4661], ["N", 0.3333, 0.5, 0.4661], ["N", 0.5, 0.8333, 0.4661], ["N", 0.5, 0.3333, 0.4661], ["N", 0.6667, 0.6667, 0.4661], ["N", 0.8333, 1.0, 0.4661], ["N", 0.6667, 0.1667, 0.4661], ["N", 0.8333, 0.5, 0.4661], ["N", 0.0, 0.8333, 0.4661], ["N", 1.0, 0.3333, 0.4661], ["Ga", 0.1667, 0.6667, 0.425], ["Ga", 0.3333, 1.0, 0.425], ["Ga", 0.1667, 0.1667, 0.425], ["Ga", 0.3333, 0.5, 0.425], ["Ga", 0.5, 0.8333, 0.425], ["Ga", 0.5, 0.3333, 0.425], ["Ga", 0.6667, 0.6667, 0.425], ["Ga", 0.8333, 1.0, 0.425], ["Ga", 0.6667, 0.1667, 0.425], ["Ga", 0.8333, 0.5, 0.425], ["Ga", 0.0, 0.8333, 0.425], ["Ga", 1.0, 0.3333, 0.425], ["N", 0.0, 0.5, 0.4116], ["N", 0.1667, 0.8333, 0.4116], ["N", 0.0, 0.0, 0.4116], ["N", 0.1667, 0.3333, 0.4116], ["N", 0.3333, 0.6667, 0.4116], ["N", 0.3333, 0.1667, 0.4116], ["N", 0.5, 0.5, 0.4116], ["N", 0.6667, 0.8333, 0.4116], ["N", 0.5, 0.0, 0.4116], ["N", 0.6667, 0.3333, 0.4116], ["N", 0.8333, 0.6667, 0.4116], ["N", 0.8333, 0.1667, 0.4116], ["Ga", 0.0, 0.5, 0.3706], ["Ga", 0.1667, 0.8333, 0.3706], ["Ga", 0.0, 0.0, 0.3706], ["Ga", 0.1667, 0.3333, 0.3706], ["Ga", 0.3333, 0.6667, 0.3706], ["Ga", 0.3333, 0.1667, 0.3706], ["Ga", 0.5, 0.5, 0.3706], ["Ga", 0.6667, 0.8333, 0.3706], ["Ga", 0.5, 0.0, 0.3706], ["Ga", 0.6667, 0.3333, 0.3706], ["Ga", 0.8333, 0.6667, 0.3706], ["Ga", 0.8333, 0.1667, 0.3706], ["N", 0.1667, 0.6667, 0.3572], ["N", 0.3333, 1.0, 0.3572], ["N", 0.1667, 0.1667, 0.3572], ["N", 0.3333, 0.5, 0.3572], ["N", 0.5, 0.8333, 0.3572], ["N", 0.5, 0.3333, 0.3572], ["N", 0.6667, 0.6667, 0.3572], ["N", 0.8333, 1.0, 0.3572], ["N", 0.6667, 0.1667, 0.3572], ["N", 0.8333, 0.5, 0.3572], ["N", 0.0, 0.8333, 0.3572], ["N", 1.0, 0.3333, 0.3572], ["H", 0.3333, 1.0, 0.3358], ["H", 0.1667, 0.1667, 0.3358], ["H", 0.3333, 0.5, 0.3358], ["H", 0.5, 0.8333, 0.3358], ["H", 0.6667, 0.6667, 0.3358], ["H", 0.6667, 0.1667, 0.3358], ["H", 0.8333, 0.5, 0.3358], ["H", 0.0, 0.8333, 0.3358], ["H", 1.0, 0.3333, 0.3358], ["Ga", 0.0013, 0.5029, 0.9996], ["Ga", 0.1649, 0.8344, 0.9985], ["Ga", 0.0004, 0.0072, 0.9998], ["Ga", 0.1623, 0.3345, 0.9999], ["Ga", 0.3321, 0.6729, 0.9969], ["Ga", 0.3349, 0.1684, 0.9989], ["Ga", 0.4982, 0.5009, 0.0084], ["Ga", 0.6658, 0.8369, 0.9999], ["Ga", 0.4975, 0.9999, 0.0005], ["Ga", 0.6654, 0.3348, 0.9985], ["Ga", 0.8345, 0.6709, 0.9992], ["Ga", 0.831, 0.1687, 0.0007], ["N", 0.1655, 0.6697, 0.0133], ["N", 0.3311, 0.001, 0.013], ["N", 0.1698, 0.171, 0.013], ["N", 0.3309, 0.5029, 0.013], ["N", 0.4985, 0.8344, 0.0136], ["N", 0.5011, 0.3348, 0.0141], ["N", 0.6673, 0.6692, 0.0132], ["N", 0.8327, 0.0017, 0.0139], ["N", 0.6636, 0.1692, 0.0132], ["N", 0.8314, 0.5022, 0.0124], ["N", 0.9991, 0.8377, 0.0126], ["N", 0.9977, 0.3351, 0.0139], ["Ga", 0.1667, 0.6674, 0.0539], ["Ga", 0.3327, 0.9995, 0.0541], ["Ga", 0.1673, 0.1671, 0.0541], ["Ga", 0.3306, 0.5008, 0.0549], ["Ga", 0.4993, 0.8331, 0.0542], ["Ga", 0.5004, 0.3312, 0.0554], ["Ga", 0.6694, 0.6694, 0.0553], ["Ga", 0.8337, 0.0004, 0.0545], ["Ga", 0.6663, 0.1668, 0.0543], ["Ga", 0.8333, 0.5001, 0.0538], ["Ga", 0.0008, 0.8343, 0.0539], ["Ga", 0.9994, 0.3337, 0.0546], ["N", 0.0, 0.5, 0.0679], ["N", 0.1667, 0.8333, 0.0679], ["N", 0.0, 0.0, 0.0679], ["N", 0.1667, 0.3333, 0.0679], ["N", 0.3333, 0.6667, 0.0679], ["N", 0.3333, 0.1667, 0.0679], ["N", 0.5, 0.5, 0.0679], ["N", 0.6667, 0.8333, 0.0679], ["N", 0.5, 0.0, 0.0679], ["N", 0.6667, 0.3333, 0.0679], ["N", 0.8333, 0.6667, 0.0679], ["N", 0.8333, 0.1667, 0.0679], ["Ga", 0.0, 0.5, 0.1089], ["Ga", 0.1667, 0.8333, 0.1089], ["Ga", 0.0, 0.0, 0.1089], ["Ga", 0.1667, 0.3333, 0.1089], ["Ga", 0.3333, 0.6667, 0.1089], ["Ga", 0.3333, 0.1667, 0.1089], ["Ga", 0.5, 0.5, 0.1089], ["Ga", 0.6667, 0.8333, 0.1089], ["Ga", 0.5, 0.0, 0.1089], ["Ga", 0.6667, 0.3333, 0.1089], ["Ga", 0.8333, 0.6667, 0.1089], ["Ga", 0.8333, 0.1667, 0.1089], ["N", 0.1667, 0.6667, 0.1224], ["N", 0.3333, 1.0, 0.1224], ["N", 0.1667, 0.1667, 0.1224], ["N", 0.3333, 0.5, 0.1224], ["N", 0.5, 0.8333, 0.1224], ["N", 0.5, 0.3333, 0.1224], ["N", 0.6667, 0.6667, 0.1224], ["N", 0.8333, 1.0, 0.1224], ["N", 0.6667, 0.1667, 0.1224], ["N", 0.8333, 0.5, 0.1224], ["N", 0.0, 0.8333, 0.1224], ["N", 1.0, 0.3333, 0.1224], ["Ga", 0.1667, 0.6667, 0.1634], ["Ga", 0.3333, 1.0, 0.1634], ["Ga", 0.1667, 0.1667, 0.1634], ["Ga", 0.3333, 0.5, 0.1634], ["Ga", 0.5, 0.8333, 0.1634], ["Ga", 0.5, 0.3333, 0.1634], ["Ga", 0.6667, 0.6667, 0.1634], ["Ga", 0.8333, 1.0, 0.1634], ["Ga", 0.6667, 0.1667, 0.1634], ["Ga", 0.8333, 0.5, 0.1634], ["Ga", 0.0, 0.8333, 0.1634], ["Ga", 1.0, 0.3333, 0.1634], ["N", 0.0, 0.5, 0.1768], ["N", 0.1667, 0.8333, 0.1768], ["N", 0.0, 0.0, 0.1768], ["N", 0.1667, 0.3333, 0.1768], ["N", 0.3333, 0.6667, 0.1768], ["N", 0.3333, 0.1667, 0.1768], ["N", 0.5, 0.5, 0.1768], ["N", 0.6667, 0.8333, 0.1768], ["N", 0.5, 0.0, 0.1768], ["N", 0.6667, 0.3333, 0.1768], ["N", 0.8333, 0.6667, 0.1768], ["N", 0.8333, 0.1667, 0.1768], ["Ga", 0.0, 0.5, 0.2179], ["Ga", 0.1667, 0.8333, 0.2179], ["Ga", 0.0, 0.0, 0.2179], ["Ga", 0.1667, 0.3333, 0.2179], ["Ga", 0.3333, 0.6667, 0.2179], ["Ga", 0.3333, 0.1667, 0.2179], ["Ga", 0.5, 0.5, 0.2179], ["Ga", 0.6667, 0.8333, 0.2179], ["Ga", 0.5, 0.0, 0.2179], ["Ga", 0.6667, 0.3333, 0.2179], ["Ga", 0.8333, 0.6667, 0.2179], ["Ga", 0.8333, 0.1667, 0.2179], ["N", 0.1667, 0.6667, 0.2313], ["N", 0.3333, 1.0, 0.2313], ["N", 0.1667, 0.1667, 0.2313], ["N", 0.3333, 0.5, 0.2313], ["N", 0.5, 0.8333, 0.2313], ["N", 0.5, 0.3333, 0.2313], ["N", 0.6667, 0.6667, 0.2313], ["N", 0.8333, 1.0, 0.2313], ["N", 0.6667, 0.1667, 0.2313], ["N", 0.8333, 0.5, 0.2313], ["N", 0.0, 0.8333, 0.2313], ["N", 1.0, 0.3333, 0.2313], ["H", 0.3333, 1.0, 0.2527], ["H", 0.1667, 0.1667, 0.2527], ["H", 0.3333, 0.5, 0.2527], ["H", 0.5, 0.8333, 0.2527], ["H", 0.6667, 0.6667, 0.2527], ["H", 0.6667, 0.1667, 0.2527], ["H", 0.8333, 0.5, 0.2527], ["H", 0.0, 0.8333, 0.2527], ["H", 1.0, 0.3333, 0.2527], ["Sc", 0.1818, 0.8189, 0.8153], ["O", 0.658, 0.8307, 0.9618], ["O", 0.4852, 0.8075, 0.7402], ["Sc", 0.0148, 0.4998, 0.7091], ["Ca", 0.3322, 0.674, 0.8725], ["Sc", 0.5018, 0.9712, 0.7605], ["O", 0.0682, 0.146, 0.8503], ["O", 0.8438, 0.8849, 0.8112], ["Sc", 0.8443, 0.662, 0.7072], ["O", 0.8425, 0.3266, 0.6764], ["O", 0.6643, 0.1524, 0.7381], ["O", 0.5061, 0.8528, 0.8495], ["Ca", 0.4896, 0.3157, 0.6515], ["Ca", 0.8397, 0.3168, 0.8877], ["N", 0.0296, 0.6592, 0.7908], ["O", 0.8911, 0.3332, 0.8002], ["O", 0.6776, 0.3262, 0.6283], ["Sc", 0.3393, 0.6574, 0.7692], ["Sc", 0.9282, 0.0136, 0.8812], ["O", 0.9937, 0.499, 0.961], ["O", 0.6442, 0.9984, 0.7904], ["Sc", 0.0003, 0.8614, 0.942], ["O", 0.1452, 0.332, 0.9614], ["N", 0.1747, 0.1818, 0.734], ["Sc", 0.3323, 0.5145, 0.6468], ["O", 0.3388, 0.8124, 0.6739], ["O", 0.005, 0.8254, 0.7303], ["Ca", 0.2848, 0.2906, 0.9353], ["Ca", 0.6641, 0.8204, 0.7119], ["Ca", 0.5036, 0.497, 0.7531], ["O", 0.8278, 0.8253, 0.6794], ["O", 0.3259, 0.1475, 0.6262], ["O", 0.8509, 0.5122, 0.9026], ["Sc", 0.8354, 0.5041, 0.943], ["O", 0.6421, 0.1424, 0.908], ["O", 0.8189, 0.1501, 0.9624], ["Sc", 0.1587, 0.3451, 0.8782], ["Sc", 0.6731, 0.1639, 0.6518], ["Ca", 0.8233, 0.1502, 0.707], ["O", 0.3258, 0.8234, 0.7843], ["O", 0.6641, 0.3408, 0.9592], ["O", 0.0088, 0.0239, 0.9607], ["Sc", 0.3061, 0.1488, 0.7584], ["Sc", 0.1621, 0.3293, 0.7083], ["Ca", 0.4924, 0.6626, 0.9349], ["O", 0.8544, 0.9917, 0.7338], ["O", 0.01, 0.3274, 0.7322], ["N", 0.3198, 0.6744, 0.9585], ["O", 0.7102, 0.6658, 0.7353], ["Sc", 0.1552, 0.9933, 0.6423], ["N", 0.1814, 0.3452, 0.6287], ["O", 0.8158, 0.64, 0.6274], ["O", 0.6938, 0.5169, 0.6771], ["Sc", 0.6628, 0.9881, 0.941], ["Sc", 0.8379, 0.497, 0.6513], ["O", 0.306, 0.4811, 0.9129], ["O", 0.1854, 0.6808, 0.9083], ["Sc", 0.6595, 0.8919, 0.8218], ["O", 0.1538, 0.972, 0.7849], ["O", 0.0086, 0.3736, 0.8529], ["O", 0.4898, 0.6406, 0.7907], ["O", 0.8415, 0.1599, 0.629], ["Sc", 0.0312, 0.0097, 0.7107], ["Sc", 0.0635, 0.5111, 0.8175], ["O", 0.5455, 0.1893, 0.6813], ["Ca", 0.8409, 0.468, 0.774], ["Sc", 0.1589, 0.3124, 0.7673], ["Sc", 0.6762, 0.6642, 0.6521], ["Ca", 0.0272, 0.696, 0.88], ["O", 0.0164, 0.3386, 0.9116], ["O", 0.5071, 0.8427, 0.9114], ["O", 0.1171, 0.1641, 0.9043], ["O", 0.6773, 0.8321, 0.6283], ["O", 0.328, 0.3152, 0.7852], ["O", 0.9994, 0.1562, 0.6807], ["Sc", 0.1465, 0.7997, 0.7559], ["Sc", 0.0494, 0.0135, 0.8162], ["O", 0.3343, 0.6769, 0.6267], ["Sc", 0.1581, 0.5132, 0.9356], ["O", 0.5266, 0.0053, 0.6274], ["O", 0.9961, 0.6303, 0.6791], ["O", 0.4982, 0.0015, 0.9608], ["O", 0.8441, 0.6796, 0.9595], ["Ca", 0.8633, 0.8358, 0.7657], ["O", 0.3053, 0.488, 0.7379], ["O", 0.1634, 0.6528, 0.7335], ["O", 0.8151, 0.023, 0.912], ["O", 0.5041, 0.5077, 0.6288], ["O", 0.9897, 0.9916, 0.6256], ["O", 0.3754, 0.1968, 0.9615], ["O", 0.123, 0.9178, 0.8431], ["O", 0.1592, 0.6761, 0.8438], ["Sc", 0.9771, 0.1773, 0.9375], ["O", 0.1592, 0.8245, 0.6268], ["O", 0.8339, 0.4817, 0.7267], ["O", 0.0058, 0.5004, 0.6285], ["O", 0.506, 0.3011, 0.7418], ["O", 0.0178, 0.1656, 0.7934], ["O", 0.6772, 0.9937, 0.674], ["Ca", 0.834, 0.1498, 0.7676], ["Sc", 0.507, 0.156, 0.9371], ["Sc", 0.6436, 0.3, 0.7166], ["Sc", 0.6149, 0.9829, 0.8805], ["Ca", 0.3527, 0.9954, 0.6962], ["Sc", 0.9297, 0.2027, 0.8295], ["O", 0.3471, 0.0224, 0.9129], ["Ca", 0.3411, 0.665, 0.7062], ["Sc", 0.1648, 0.6798, 0.6518], ["O", 0.338, 0.992, 0.7427], ["O", 0.5076, 0.6736, 0.6738], ["Sc", 0.3121, 0.8328, 0.9349], ["O", 0.2036, 0.4858, 0.7938], ["O", 0.158, 0.8456, 0.9595], ["O", 0.1718, 0.0119, 0.6822], ["Ca", 0.2135, 0.0449, 0.8818], ["Sc", 0.0196, 0.3283, 0.6504], ["N", 0.3167, 0.4722, 0.8535], ["Sc", 0.5069, 0.841, 0.6502], ["Sc", 0.3625, 0.472, 0.815], ["O", 0.9929, 0.8741, 0.8997], ["N", 0.1693, 0.4826, 0.679], ["Sc", 0.8492, 0.9922, 0.6521], ["N", 0.7829, 0.0449, 0.8537]]}, "structure_after_r2scan": {"lattice_angstrom": [[9.567, 5.524, 0.0], [-9.567, 5.524, 0.0], [0.0, 0.0, 47.68]], "sites_fractional": [["Ga", 0.0014, 0.4966, 0.5889], ["Ga", 0.1664, 0.8297, 0.5878], ["Ga", 0.9982, 0.9985, 0.5869], ["Ga", 0.169, 0.33, 0.5905], ["Ga", 0.3332, 0.6652, 0.5872], ["Ga", 0.3325, 0.1632, 0.5881], ["Ga", 0.5008, 0.4995, 0.5891], ["Ga", 0.6683, 0.8316, 0.5887], ["Ga", 0.5017, 0.9997, 0.5889], ["Ga", 0.6694, 0.3315, 0.5888], ["Ga", 0.8339, 0.6639, 0.5891], ["Ga", 0.8351, 0.1646, 0.5892], ["N", 0.1659, 0.6635, 0.5749], ["N", 0.3346, 0.9966, 0.575], ["N", 0.1669, 0.1642, 0.5746], ["N", 0.3355, 0.4995, 0.575], ["N", 0.5019, 0.8325, 0.5754], ["N", 0.5017, 0.3324, 0.5761], ["N", 0.6677, 0.6652, 0.5754], ["N", 0.8316, 0.9984, 0.5748], ["N", 0.669, 0.1657, 0.5754], ["N", 0.8352, 0.4979, 0.5754], ["N", 0.9993, 0.8305, 0.575], ["N", 0.0008, 0.3307, 0.5755], ["Ga", 0.1662, 0.666, 0.5339], ["Ga", 0.3338, 0.9997, 0.5341], ["Ga", 0.1669, 0.1671, 0.5341], ["Ga", 0.3335, 0.4994, 0.5343], ["Ga", 0.5006, 0.8335, 0.5343], ["Ga", 0.5004, 0.3335, 0.5345], ["Ga", 0.6667, 0.6665, 0.5344], ["Ga", 0.8329, 0.0001, 0.534], ["Ga", 0.6673, 0.1667, 0.5344], ["Ga", 0.8338, 0.4998, 0.5344], ["Ga", 0.9996, 0.8327, 0.5341], ["Ga", 0.0003, 0.3329, 0.5346], ["N", 0.0, 0.5, 0.5206], ["N", 0.1667, 0.8333, 0.5206], ["N", 0.0, 0.0, 0.5206], ["N", 0.1667, 0.3333, 0.5206], ["N", 0.3333, 0.6667, 0.5206], ["N", 0.3333, 0.1667, 0.5206], ["N", 0.5, 0.5, 0.5206], ["N", 0.6667, 0.8333, 0.5206], ["N", 0.5, 0.0, 0.5206], ["N", 0.6667, 0.3333, 0.5206], ["N", 0.8333, 0.6667, 0.5206], ["N", 0.8333, 0.1667, 0.5206], ["Ga", 0.0, 0.5, 0.4795], ["Ga", 0.1667, 0.8333, 0.4795], ["Ga", 0.0, 0.0, 0.4795], ["Ga", 0.1667, 0.3333, 0.4795], ["Ga", 0.3333, 0.6667, 0.4795], ["Ga", 0.3333, 0.1667, 0.4795], ["Ga", 0.5, 0.5, 0.4795], ["Ga", 0.6667, 0.8333, 0.4795], ["Ga", 0.5, 0.0, 0.4795], ["Ga", 0.6667, 0.3333, 0.4795], ["Ga", 0.8333, 0.6667, 0.4795], ["Ga", 0.8333, 0.1667, 0.4795], ["N", 0.1667, 0.6667, 0.4661], ["N", 0.3333, 1.0, 0.4661], ["N", 0.1667, 0.1667, 0.4661], ["N", 0.3333, 0.5, 0.4661], ["N", 0.5, 0.8333, 0.4661], ["N", 0.5, 0.3333, 0.4661], ["N", 0.6667, 0.6667, 0.4661], ["N", 0.8333, 1.0, 0.4661], ["N", 0.6667, 0.1667, 0.4661], ["N", 0.8333, 0.5, 0.4661], ["N", 0.0, 0.8333, 0.4661], ["N", 1.0, 0.3333, 0.4661], ["Ga", 0.1667, 0.6667, 0.425], ["Ga", 0.3333, 1.0, 0.425], ["Ga", 0.1667, 0.1667, 0.425], ["Ga", 0.3333, 0.5, 0.425], ["Ga", 0.5, 0.8333, 0.425], ["Ga", 0.5, 0.3333, 0.425], ["Ga", 0.6667, 0.6667, 0.425], ["Ga", 0.8333, 1.0, 0.425], ["Ga", 0.6667, 0.1667, 0.425], ["Ga", 0.8333, 0.5, 0.425], ["Ga", 0.0, 0.8333, 0.425], ["Ga", 1.0, 0.3333, 0.425], ["N", 0.0, 0.5, 0.4116], ["N", 0.1667, 0.8333, 0.4116], ["N", 0.0, 0.0, 0.4116], ["N", 0.1667, 0.3333, 0.4116], ["N", 0.3333, 0.6667, 0.4116], ["N", 0.3333, 0.1667, 0.4116], ["N", 0.5, 0.5, 0.4116], ["N", 0.6667, 0.8333, 0.4116], ["N", 0.5, 0.0, 0.4116], ["N", 0.6667, 0.3333, 0.4116], ["N", 0.8333, 0.6667, 0.4116], ["N", 0.8333, 0.1667, 0.4116], ["Ga", 0.0, 0.5, 0.3706], ["Ga", 0.1667, 0.8333, 0.3706], ["Ga", 0.0, 0.0, 0.3706], ["Ga", 0.1667, 0.3333, 0.3706], ["Ga", 0.3333, 0.6667, 0.3706], ["Ga", 0.3333, 0.1667, 0.3706], ["Ga", 0.5, 0.5, 0.3706], ["Ga", 0.6667, 0.8333, 0.3706], ["Ga", 0.5, 0.0, 0.3706], ["Ga", 0.6667, 0.3333, 0.3706], ["Ga", 0.8333, 0.6667, 0.3706], ["Ga", 0.8333, 0.1667, 0.3706], ["N", 0.1667, 0.6667, 0.3572], ["N", 0.3333, 1.0, 0.3572], ["N", 0.1667, 0.1667, 0.3572], ["N", 0.3333, 0.5, 0.3572], ["N", 0.5, 0.8333, 0.3572], ["N", 0.5, 0.3333, 0.3572], ["N", 0.6667, 0.6667, 0.3572], ["N", 0.8333, 1.0, 0.3572], ["N", 0.6667, 0.1667, 0.3572], ["N", 0.8333, 0.5, 0.3572], ["N", 0.0, 0.8333, 0.3572], ["N", 1.0, 0.3333, 0.3572], ["H", 0.3333, 1.0, 0.3358], ["H", 0.1667, 0.1667, 0.3358], ["H", 0.3333, 0.5, 0.3358], ["H", 0.5, 0.8333, 0.3358], ["H", 0.6667, 0.6667, 0.3358], ["H", 0.6667, 0.1667, 0.3358], ["H", 0.8333, 0.5, 0.3358], ["H", 0.0, 0.8333, 0.3358], ["H", 1.0, 0.3333, 0.3358], ["Ga", 0.0016, 0.5024, 0.9995], ["Ga", 0.1652, 0.8344, 0.9985], ["Ga", 0.0001, 0.0065, 0.9996], ["Ga", 0.1623, 0.3338, 0.9994], ["Ga", 0.3315, 0.6728, 0.9968], ["Ga", 0.335, 0.1689, 0.9986], ["Ga", 0.4984, 0.5002, 0.0083], ["Ga", 0.6651, 0.8364, 0.9997], ["Ga", 0.4974, 0.9998, 0.0002], ["Ga", 0.6656, 0.3345, 0.9984], ["Ga", 0.835, 0.6706, 0.9991], ["Ga", 0.8309, 0.1679, 0.0004], ["N", 0.165, 0.6696, 0.0133], ["N", 0.3314, 0.0014, 0.0128], ["N", 0.1695, 0.1706, 0.0129], ["N", 0.3309, 0.5023, 0.0128], ["N", 0.4986, 0.8348, 0.0136], ["N", 0.5016, 0.3344, 0.0141], ["N", 0.6678, 0.669, 0.0131], ["N", 0.8326, 0.0012, 0.0138], ["N", 0.6638, 0.1688, 0.0131], ["N", 0.8319, 0.5021, 0.0125], ["N", 0.9994, 0.8375, 0.0127], ["N", 0.9979, 0.3345, 0.0137], ["Ga", 0.1665, 0.6674, 0.0538], ["Ga", 0.3327, 0.9996, 0.0538], ["Ga", 0.1672, 0.1671, 0.0539], ["Ga", 0.3303, 0.5006, 0.0547], ["Ga", 0.4992, 0.8333, 0.054], ["Ga", 0.5004, 0.331, 0.0552], ["Ga", 0.6695, 0.6695, 0.055], ["Ga", 0.8336, 0.0004, 0.0543], ["Ga", 0.6662, 0.1667, 0.0541], ["Ga", 0.8334, 0.5001, 0.0537], ["Ga", 0.0008, 0.8343, 0.0538], ["Ga", 0.9994, 0.3336, 0.0543], ["N", 0.0, 0.5, 0.0679], ["N", 0.1667, 0.8333, 0.0679], ["N", 0.0, 0.0, 0.0679], ["N", 0.1667, 0.3333, 0.0679], ["N", 0.3333, 0.6667, 0.0679], ["N", 0.3333, 0.1667, 0.0679], ["N", 0.5, 0.5, 0.0679], ["N", 0.6667, 0.8333, 0.0679], ["N", 0.5, 0.0, 0.0679], ["N", 0.6667, 0.3333, 0.0679], ["N", 0.8333, 0.6667, 0.0679], ["N", 0.8333, 0.1667, 0.0679], ["Ga", 0.0, 0.5, 0.1089], ["Ga", 0.1667, 0.8333, 0.1089], ["Ga", 0.0, 0.0, 0.1089], ["Ga", 0.1667, 0.3333, 0.1089], ["Ga", 0.3333, 0.6667, 0.1089], ["Ga", 0.3333, 0.1667, 0.1089], ["Ga", 0.5, 0.5, 0.1089], ["Ga", 0.6667, 0.8333, 0.1089], ["Ga", 0.5, 0.0, 0.1089], ["Ga", 0.6667, 0.3333, 0.1089], ["Ga", 0.8333, 0.6667, 0.1089], ["Ga", 0.8333, 0.1667, 0.1089], ["N", 0.1667, 0.6667, 0.1224], ["N", 0.3333, 1.0, 0.1224], ["N", 0.1667, 0.1667, 0.1224], ["N", 0.3333, 0.5, 0.1224], ["N", 0.5, 0.8333, 0.1224], ["N", 0.5, 0.3333, 0.1224], ["N", 0.6667, 0.6667, 0.1224], ["N", 0.8333, 1.0, 0.1224], ["N", 0.6667, 0.1667, 0.1224], ["N", 0.8333, 0.5, 0.1224], ["N", 0.0, 0.8333, 0.1224], ["N", 1.0, 0.3333, 0.1224], ["Ga", 0.1667, 0.6667, 0.1634], ["Ga", 0.3333, 1.0, 0.1634], ["Ga", 0.1667, 0.1667, 0.1634], ["Ga", 0.3333, 0.5, 0.1634], ["Ga", 0.5, 0.8333, 0.1634], ["Ga", 0.5, 0.3333, 0.1634], ["Ga", 0.6667, 0.6667, 0.1634], ["Ga", 0.8333, 1.0, 0.1634], ["Ga", 0.6667, 0.1667, 0.1634], ["Ga", 0.8333, 0.5, 0.1634], ["Ga", 0.0, 0.8333, 0.1634], ["Ga", 1.0, 0.3333, 0.1634], ["N", 0.0, 0.5, 0.1768], ["N", 0.1667, 0.8333, 0.1768], ["N", 0.0, 0.0, 0.1768], ["N", 0.1667, 0.3333, 0.1768], ["N", 0.3333, 0.6667, 0.1768], ["N", 0.3333, 0.1667, 0.1768], ["N", 0.5, 0.5, 0.1768], ["N", 0.6667, 0.8333, 0.1768], ["N", 0.5, 0.0, 0.1768], ["N", 0.6667, 0.3333, 0.1768], ["N", 0.8333, 0.6667, 0.1768], ["N", 0.8333, 0.1667, 0.1768], ["Ga", 0.0, 0.5, 0.2179], ["Ga", 0.1667, 0.8333, 0.2179], ["Ga", 0.0, 0.0, 0.2179], ["Ga", 0.1667, 0.3333, 0.2179], ["Ga", 0.3333, 0.6667, 0.2179], ["Ga", 0.3333, 0.1667, 0.2179], ["Ga", 0.5, 0.5, 0.2179], ["Ga", 0.6667, 0.8333, 0.2179], ["Ga", 0.5, 0.0, 0.2179], ["Ga", 0.6667, 0.3333, 0.2179], ["Ga", 0.8333, 0.6667, 0.2179], ["Ga", 0.8333, 0.1667, 0.2179], ["N", 0.1667, 0.6667, 0.2313], ["N", 0.3333, 1.0, 0.2313], ["N", 0.1667, 0.1667, 0.2313], ["N", 0.3333, 0.5, 0.2313], ["N", 0.5, 0.8333, 0.2313], ["N", 0.5, 0.3333, 0.2313], ["N", 0.6667, 0.6667, 0.2313], ["N", 0.8333, 1.0, 0.2313], ["N", 0.6667, 0.1667, 0.2313], ["N", 0.8333, 0.5, 0.2313], ["N", 0.0, 0.8333, 0.2313], ["N", 1.0, 0.3333, 0.2313], ["H", 0.3333, 1.0, 0.2527], ["H", 0.1667, 0.1667, 0.2527], ["H", 0.3333, 0.5, 0.2527], ["H", 0.5, 0.8333, 0.2527], ["H", 0.6667, 0.6667, 0.2527], ["H", 0.6667, 0.1667, 0.2527], ["H", 0.8333, 0.5, 0.2527], ["H", 0.0, 0.8333, 0.2527], ["H", 1.0, 0.3333, 0.2527], ["Sc", 0.1801, 0.8116, 0.8155], ["O", 0.6539, 0.8283, 0.9617], ["O", 0.4818, 0.8039, 0.7401], ["Sc", 0.0096, 0.4963, 0.7091], ["Ca", 0.3301, 0.6665, 0.873], ["Sc", 0.4987, 0.9674, 0.7606], ["O", 0.0634, 0.1369, 0.8505], ["O", 0.8384, 0.8753, 0.8109], ["Sc", 0.8399, 0.6585, 0.7073], ["O", 0.84, 0.3244, 0.6764], ["O", 0.6625, 0.1503, 0.7386], ["O", 0.5025, 0.8447, 0.8499], ["Ca", 0.49, 0.3143, 0.6515], ["Ca", 0.8358, 0.3139, 0.8878], ["N", 0.0292, 0.652, 0.7916], ["O", 0.8902, 0.3257, 0.8004], ["O", 0.6759, 0.3239, 0.6282], ["Sc", 0.3388, 0.6545, 0.7695], ["Sc", 0.9239, 0.0058, 0.8812], ["O", 0.9924, 0.4969, 0.9611], ["O", 0.6405, 0.9919, 0.7906], ["Sc", 0.0015, 0.8598, 0.9417], ["O", 0.1449, 0.3297, 0.961], ["N", 0.1707, 0.1775, 0.734], ["Sc", 0.33, 0.5129, 0.6471], ["O", 0.3353, 0.8108, 0.6741], ["O", 0.999, 0.8212, 0.7309], ["Ca", 0.2854, 0.2917, 0.934], ["Ca", 0.6588, 0.8165, 0.7117], ["Ca", 0.5009, 0.4926, 0.7533], ["O", 0.8239, 0.8228, 0.6795], ["O", 0.3248, 0.1465, 0.6264], ["O", 0.8489, 0.5102, 0.9025], ["Sc", 0.8349, 0.5024, 0.9428], ["O", 0.6385, 0.1382, 0.908], ["O", 0.8172, 0.1471, 0.9623], ["Sc", 0.1515, 0.3371, 0.8776], ["Sc", 0.6704, 0.1616, 0.652], ["Ca", 0.8197, 0.1478, 0.7073], ["O", 0.324, 0.82, 0.7843], ["O", 0.6643, 0.3401, 0.9593], ["O", 0.0065, 0.0199, 0.9607], ["Sc", 0.3031, 0.1448, 0.7585], ["Sc", 0.1576, 0.3262, 0.7088], ["Ca", 0.4904, 0.6606, 0.9344], ["O", 0.8482, 0.9875, 0.7336], ["O", 0.006, 0.324, 0.7328], ["N", 0.3184, 0.6728, 0.9585], ["O", 0.7034, 0.6615, 0.7349], ["Sc", 0.1532, 0.9919, 0.6424], ["N", 0.1789, 0.3438, 0.6289], ["O", 0.8133, 0.6383, 0.6274], ["O", 0.6904, 0.5143, 0.6769], ["Sc", 0.6605, 0.9867, 0.9406], ["Sc", 0.8355, 0.4952, 0.6513], ["O", 0.3029, 0.4813, 0.9124], ["O", 0.1817, 0.6789, 0.9086], ["Sc", 0.6521, 0.8797, 0.8213], ["O", 0.1533, 0.9659, 0.7853], ["O", 0.002, 0.3634, 0.8533], ["O", 0.4903, 0.6409, 0.7917], ["O", 0.8392, 0.1581, 0.629], ["Sc", 0.0256, 0.005, 0.7106], ["Sc", 0.0632, 0.5031, 0.8183], ["O", 0.5424, 0.1867, 0.6814], ["Ca", 0.8441, 0.4613, 0.7736], ["Sc", 0.1548, 0.3083, 0.7676], ["Sc", 0.6734, 0.6623, 0.6521], ["Ca", 0.0254, 0.6936, 0.8794], ["O", 0.0124, 0.3351, 0.9117], ["O", 0.5026, 0.8397, 0.9117], ["O", 0.1124, 0.1598, 0.9045], ["O", 0.6744, 0.8301, 0.6284], ["O", 0.3262, 0.3113, 0.7851], ["O", 0.9945, 0.1526, 0.681], ["Sc", 0.1439, 0.7969, 0.7562], ["Sc", 0.0445, 0.0034, 0.8161], ["O", 0.332, 0.6749, 0.6267], ["Sc", 0.1554, 0.5112, 0.9352], ["O", 0.525, 0.0036, 0.6274], ["O", 0.9927, 0.6268, 0.6791], ["O", 0.4966, 0.0014, 0.9607], ["O", 0.8463, 0.6786, 0.9596], ["Ca", 0.8539, 0.8311, 0.7651], ["O", 0.3021, 0.4845, 0.7382], ["O", 0.1578, 0.6495, 0.7334], ["O", 0.8116, 0.0179, 0.912], ["O", 0.5014, 0.5059, 0.6288], ["O", 0.9871, 0.9894, 0.6257], ["O", 0.376, 0.2015, 0.9614], ["O", 0.1199, 0.9103, 0.8434], ["O", 0.1583, 0.6693, 0.8444], ["Sc", 0.9756, 0.1736, 0.9372], ["O", 0.1566, 0.8229, 0.6268], ["O", 0.8288, 0.4781, 0.7267], ["O", 0.0031, 0.4983, 0.6285], ["O", 0.503, 0.2975, 0.7423], ["O", 0.0148, 0.1569, 0.7933], ["O", 0.6742, 0.9916, 0.6741], ["Ca", 0.8303, 0.1418, 0.7678], ["Sc", 0.5051, 0.1557, 0.937], ["Sc", 0.6398, 0.2963, 0.717], ["Sc", 0.6125, 0.9775, 0.8802], ["Ca", 0.3486, 0.9933, 0.6965], ["Sc", 0.9264, 0.193, 0.8294], ["O", 0.3425, 0.0227, 0.9132], ["Ca", 0.3362, 0.663, 0.7066], ["Sc", 0.1615, 0.6782, 0.6519], ["O", 0.3344, 0.9878, 0.7427], ["O", 0.5036, 0.6716, 0.6738], ["Sc", 0.3114, 0.8322, 0.9345], ["O", 0.2033, 0.4818, 0.7939], ["O", 0.1588, 0.8451, 0.9597], ["O", 0.1662, 0.0058, 0.6823], ["Ca", 0.2099, 0.0421, 0.8813], ["Sc", 0.0162, 0.3255, 0.6507], ["N", 0.3127, 0.4627, 0.8534], ["Sc", 0.5036, 0.8394, 0.6505], ["Sc", 0.3607, 0.4673, 0.8147], ["O", 0.9905, 0.8696, 0.8995], ["N", 0.1657, 0.4798, 0.6792], ["Sc", 0.8466, 0.9901, 0.6523], ["N", 0.7792, 0.0345, 0.8535]]}, "definitions": "The barrier for holes is the channel's valence edge less the insulator's, and that for electrons is the insulator's conduction edge less the channel's. By our own rule, the glass's valence edge passes over one filled level for every 20 anions, which in oxides usually puts it 0.2 to 0.7 eV under the highest, and with nitrogen can put it further. Its conduction edge passes over up to as many empty levels that are spread over fewer than ten atoms.", "run_times": ["r²SCAN and HSE06 on the channel's crystal (4 atoms): 11 s on 16 vCPUs (Intel Xeon).", "melt, quench and vibrations of the glass with PET-MAD, 6 runs (105 atoms): 922 to 1,402 s each on 4 vCPUs (AMD EPYC, Intel Xeon).", "r²SCAN relaxation of the glass in the DFT code, 6 runs (105 atoms): 171 to 815 s each on 16 vCPUs (AMD EPYC, Intel Xeon).", "levels of the glass in the DFT code, once with HSE06 and twice with dielectric-dependent PBE0, 6 runs (105 atoms): 298 to 610 s each on 16 vCPUs (AMD EPYC, Intel Xeon).", "melt and quench of the insulator on the channel with PET-MAD, 10 runs (291 atoms): 600 to 1,014 s each on 16 vCPUs (AMD EPYC, Intel Xeon).", "r²SCAN relaxation of the stack in the DFT code, 10 runs (381 atoms): 415 to 876 s each on 16 vCPUs (AMD EPYC, Intel Xeon)."]}